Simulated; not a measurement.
{"formula": "LuTaO4", "space_group": "C2/c", "property": "point defect", "of": {"defect": "O vacancy", "site": ["O", "8f", 0.246, 0.4684, 0.2173]}, "method": {"name": "DD-RSH-CAM supercell at one k-point, with the atoms held where r²SCAN left them after a search in PBEsol, and corrected for its size, with a higher spin's energy counted from its closed shell's by a second code", "program": "VASP 6.6.1, with our DFT code for the band gap and the permittivities, our DFT code for the energy of a higher spin against its closed shell, and pydefect 0.10.1 for the correction", "known_error": "Seven anion vacancies' levels were 0.2 eV from measured ones on average. None of those checks against measurement had a state whose energy was counted from its closed shell's by a second code, as one is here."}, "notes": ["Charges from +2 to −2 were calculated, in a supercell of 60 atoms whose images lie 9.7 Å apart. There, at one mean-value k-point, away from Γ, VASP relaxed eleven defect structures with PBEsol, and then, with r²SCAN, the best at each charge that the defect held. A relaxation stops, often at its first step in the second functional, once it is predicted to gain under 4 meV more in the first or 8 meV in the second, and that gain is counted. One that runs out of steps may have up to 50 meV left. The size correction (after Kumagai and Oba) uses a static permittivity of 14 to 29 by axis. Of two sites it is on the one that is lowest at a charge of +2, by 0.16 eV in PBEsol. Its other charges were started only there, and on another site its levels may differ.", "The remaining notes are on the crystal's structure and ground state.", "In a wide-gap oxide of Ti, V, Nb, Ta, Mo or W, the gap in r²SCAN is typically 0 to 15% below the measured edge of absorption, by our tests."], "caution": "Some of these results are doubtful; see the notes after them.", "values": {"host_band_gap_eV": 6.93, "stable_charges": [2, 1, 0, -1, -2], "transition_levels": [{"charges": "+2/+1", "above_valence_band_eV": 4.29, "below_conduction_band_eV": 2.64}, {"charges": "+1/0", "above_valence_band_eV": 4.61, "below_conduction_band_eV": 2.33}, {"charges": "0/-1", "above_valence_band_eV": 5.93, "below_conduction_band_eV": 1.01}, {"charges": "-1/-2", "above_valence_band_eV": 6.32, "below_conduction_band_eV": 0.61}]}, "structure": {"cell": {"a": 6.918, "b": 10.831, "c": 5.025, "beta": 131.04}, "sites": [["Lu", "4e", 0, 0.1314, 0.25], ["Ta", "4e", 0, 0.6033, 0.25], ["O", "8f", 0.1612, 0.2887, 0.6608], ["O", "8f", 0.246, 0.4684, 0.2173]], "relaxed_in": "r²SCAN", "starting_structure": "a calculated one from the Materials Project"}, "ground_state": {"method": "r²SCAN", "program": "our DFT code", "energy_above_hull_meV_per_atom": 0, "magnetic_order": "none"}, "notes_on_the_results": {"notes": ["VASP then ran DD-RSH-CAM on five of the defect's structures and on the perfect cell, with the atoms held. Those are the states that were stable in r²SCAN or might become so, and the hybrid hasn't tested any other charge. The valence-band top is the perfect cell's highest level, moved by r²SCAN's step from its k-point to the true top, and the gap of 6.9 eV is DD-RSH-CAM's by our DFT code. These values leave out spin–orbit coupling, which narrows the ground state's gap by 0.05 eV. DD-RSH-CAM's share of exact exchange falls from 100% at short range to 23% at long range, which is the inverse of the crystal's electronic permittivity, and is half way between at 0.3 Å. Where a band edge is made of d levels whose shell isn't full, DD-RSH-CAM's gap can be far too wide: by 1 to 3 eV in the monoxides from MnO to NiO (Liu et al., 2020, J. Phys.: Condens. Matter 32, 015502). In our tests it is 0.7 eV too wide in TiO₂, whose shell is empty, and in LiCoO₂, whose cobalt has no moment, it is 6.5 eV where HSE06 gives 4.2.", "As the Fermi level rises through the gap, the defect's charge goes from +2 to +1, then 0, then −1, then −2. (+2/+1) lies 4.29 eV above the valence-band top and 2.64 eV below the conduction-band bottom. (+1/0) lies 4.61 eV above the valence-band top and 2.33 eV below the conduction-band bottom. (0/−1) lies 5.93 eV above the valence-band top and 1.01 eV below the conduction-band bottom. (−1/−2) lies 6.32 eV above the valence-band top and 0.61 eV below the conduction-band bottom.", "At a charge of +2, its 2 nearest Ta (at first 1.94 to 2.33 Å away) move by 0.1 to 0.5 Å outwards, and its nearest Lu (at first 2.29 Å away) moves about 0.15 Å outwards. At a charge of +1, with one unpaired electron and 65% of the atoms' spin on one Ta, its 2 nearest Ta (at first 1.94 to 2.33 Å away) move about 0.1 Å outwards, and its nearest Lu (at first 2.29 Å away) moves about 0.1 Å outwards. At a charge of 0, its 2 nearest Ta (at first 1.94 to 2.33 Å away) move by under 0.05 Å on average, and its nearest Lu (at first 2.29 Å away) moves by under 0.05 Å on average. At a charge of −1, with one unpaired electron and 73% of the atoms' spin on one Ta, its 2 nearest Ta (at first 1.94 to 2.33 Å away) move about 0.1 Å inwards, and its nearest Lu (at first 2.29 Å away) moves about 0.05 Å inwards. At a charge of −2, with two unpaired electrons and 69% of the atoms' spin on two Ta, its 2 nearest Ta (at first 1.94 to 2.33 Å away) move about 0.15 Å inwards, and its nearest Lu (at first 2.29 Å away) moves about 0.05 Å inwards.", "Where a closed shell's last filled and first empty orbitals lay close in energy and were at least partly localised, our DFT code relaxed it in r²SCAN both without spin and as a triplet. For the charge of −2, where they lay 0.51 eV apart, the triplet was then relaxed in VASP too, and there it lies 0.09 eV lower than the closed shell, and so takes its place. So the spin at −2 is unsure in r²SCAN. Our DFT code then ran DD-RSH-CAM on both spins, each held at its own structure in r²SCAN. The higher spin's energy is VASP's for the closed shell plus our DFT code's difference, and its atoms' spins are our DFT code's, by Hirshfeld's partition. In DD-RSH-CAM the triplet at −2 is 0.29 eV lower than the closed shell, and takes its place. No state with opposed spins and no net moment was sought.", "At a charge of −2, DD-RSH-CAM leaves a force of 0.8 eV/Å, net of any in the perfect cell, on an atom, so that state might gain up to some tenths of an eV by relaxing.", "Each charge's spin was chosen in PBEsol, unless a triplet was run as above, and at a k-point that splits degenerate levels, so a higher one may be the true one.", "In the study in r²SCAN, the last electron at a charge of −1 and −2 is bound hardly more deeply, if at all, than one that traps itself in the perfect crystal, which gains 0.64 eV with its self-interaction avoided. So it may belong or pass to the host, and those charges may not be stable.", "Another form of this crystal is 3 meV per atom lower, so this one may be unstable to a distortion that this supercell can't hold."]}, "run_times": {"this_property": ["Our DFT code, r²SCAN DFPT permittivity and Born charges with their ground state (12 atoms, 75 k-points, further k-points of its own for the field's response): 12 s on 16 vCPUs (AMD EPYC).", "Our DFT code, RPA@r²SCAN dielectric matrix at one q-point with its ground state (12 atoms, 4 k-points, 1,274 empty bands, 150 eV screening cutoff): 20 s on 16 vCPUs (AMD EPYC).", "Our DFT code, DD-RSH-CAM single point (12 atoms, 45 k-points): 33 s on 16 vCPUs (AMD EPYC).", "Our DFT code, DD-RSH-CAM's screened stand-in single point with band energies (12 atoms, 45 k-points, bands at 4 k-points): 87 s on 16 vCPUs (AMD EPYC).", "Our DFT code, r²SCAN single point (12 atoms, 75 k-points): 8 s on 4 vCPUs (AMD EPYC).", "Our DFT code, HSE06 single point with band energies (12 atoms, 45 k-points, bands at 4 k-points): 45 s on 16 vCPUs (AMD EPYC).", "Our DFT code, r²SCAN single point with band energies (12 atoms, 147 k-points, bands at 4 k-points): 12 s on 4 vCPUs (AMD EPYC).", "Our DFT code, r²SCAN DFPT Γ-point phonons, permittivity and Born charges with their ground state (12 atoms, 75 k-points, further k-points of its own for the field's response): 20 s on 16 vCPUs (AMD EPYC).", "pydefect, finite-size charge corrections, 20 runs: 2 to 4 s each on 4 vCPUs (AMD EPYC), summing to 57 s.", "Our DFT code, r²SCAN relaxation of a supercell's atoms, to compare its spins, 2 runs (59 atoms, 1 k-point): 3.2 min (3 steps) and 9.3 min (spin-polarised, 5 steps) on 4 vCPUs (Intel Xeon).", "Our DFT code, DD-RSH-CAM single point of a supercell, to compare its spins, 2 runs (59 atoms, 1 k-point): 5.0 min and 11 min (spin-polarised) on 4 vCPUs (Intel Xeon).", "Its runs, timed or not, include those on the perfect crystal, and the semilocal search for the defect's structures."]}}